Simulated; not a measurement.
{"formula": "PbSiO3", "space_group": "P2/c", "property": "relaxed structure and ground state", "method": {"name": "r²SCAN", "program": "VASP 6.6.1", "in_general": "The crystal is relaxed with density functional theory in VASP, a plane-wave PAW code, using r²SCAN, a meta-GGA functional, with spin. DFT starts from a learned potential's guess (PET-MAD or PET-OMat) where that lies near the starting structure, and from the starting structure too where the guess goes far. A few collinear magnetic orders are tried wherever a moment survives, and the relaxation keeps the starting symmetry unless such an order lowers it. All this is at 0 K, for perfectly ordered crystals, without zero-point energy, spin–orbit coupling, a Hubbard U or long-range dispersion forces. VASP gives the energies, forces and stresses, and our own optimiser moves the atoms and the cell, with the stress corrected for the finite cutoff.", "caveats": ["Spin–orbit coupling, which is left out, may narrow this gap. In our tests on 186 insulators with lead, pooled over methods from PBE and r²SCAN to hybrids and G₀W₀, it took 0.3 eV off the gap in the median, and up to 1.4."]}, "values": {"volume_Å3_per_atom": 14.97, "density_g_per_cm3": 6.28, "formation_energy_eV_per_atom": -2.367, "cohesive_energy_eV_per_atom": 5.55, "band_gap_eV": 3.5, "least_direct_gap_eV": 3.54, "magnetic_order": "none"}, "structure": {"cell": {"a": 11.248, "b": 7.058, "c": 13.032, "beta": 119.75}, "sites": [["Pb", "4g", 0.1283, 0.4375, 0.1747], ["Pb", "4g", 0.1992, 0.1959, 0.9004], ["Pb", "4g", 0.4373, 0.1163, 0.3471], ["Si", "4g", 0.138, 0.0941, 0.6083], ["Si", "4g", 0.2498, 0.3182, 0.4628], ["Si", "4g", 0.4636, 0.3735, 0.8457], ["O", "2a", 0, 0, 0], ["O", "2f", 0.5, 0.7264, 0.25], ["O", "4g", 0.0996, 0.2151, 0.6949], ["O", "4g", 0.1408, 0.4528, 0.3567], ["O", "4g", 0.1845, 0.2608, 0.5465], ["O", "4g", 0.2457, 0.0745, 0.1693], ["O", "4g", 0.2842, 0.1296, 0.4129], ["O", "4g", 0.3633, 0.4472, 0.289], ["O", "4g", 0.3876, 0.4447, 0.5444], ["O", "4g", 0.4002, 0.2098, 0.8912]], "relaxed_in": "r²SCAN", "starting_structure": "a measured one from the Crystallography Open Database", "before_relaxation": {"space_group": "P2/c", "cell": {"a": 11.23, "b": 7.08, "c": 12.951, "beta": 119.57}, "sites": [["Pb", "4g", 0.1292, 0.4333, 0.1739], ["Pb", "4g", 0.199, 0.1959, 0.9001], ["Pb", "4g", 0.4373, 0.1143, 0.3469], ["Si", "4g", 0.1378, 0.093, 0.6086], ["Si", "4g", 0.2494, 0.3176, 0.4616], ["Si", "4g", 0.4641, 0.3746, 0.8461], ["O", "2a", 0, 0, 0], ["O", "2f", 0.5, 0.7249, 0.25], ["O", "4g", 0.1005, 0.2065, 0.6964], ["O", "4g", 0.1399, 0.4503, 0.3538], ["O", "4g", 0.1842, 0.2542, 0.5424], ["O", "4g", 0.2501, 0.0735, 0.171], ["O", "4g", 0.289, 0.1272, 0.4159], ["O", "4g", 0.3626, 0.4442, 0.2868], ["O", "4g", 0.3838, 0.4403, 0.5419], ["O", "4g", 0.3999, 0.2125, 0.8929]]}}, "measured": ["Measured at an unlisted temperature: a = 11.230 Å, b = 7.080 Å, c = 12.951 Å and β = 119.57° (Boucher and Peacor, Zeitschrift für Kristallographie 126, 98, 1968; COD 9008141). The relaxed volume is 0.3% larger. In the measured cell, the relaxed fractional coordinates put every atom within 0.07 Å of its measured place."], "notes_on_the_results": {"notes": ["Relaxed PbSiO₃: space group P2/c, 60 atoms in the primitive cell, 14.97 Å³ per atom, 6.28 g/cm³", "Neighbours: Pb1 has 6 O (3 at 2.30 to 2.50 and 3 at 2.85 to 2.96 Å) [2 more O at 3.47 to 3.49 Å]. Pb2 has 5 O (4 at 2.32 to 2.56 and 1 at 2.95 Å) [1 more O at 3.24 Å]. Pb3 has 4 O (2 at 2.27, 1 at 2.46 and 1 at 2.47 Å) [PbO₄, all to one side, with angles of 73 to 153°]. Si1, Si2 and Si3 have 4 O at 1.60 to 1.65 Å [SiO₄ tetrahedron, angles 103 to 116°]. O1 has 2 Si at 1.63 Å (180° apart). O2 and O9 have 2 Si at 1.64 to 1.65 Å (128 to 129° apart). O3 has 1 Si at 1.63 Å and 3 Pb (1 at 2.34, 1 at 2.50 and 1 at 2.95 Å). O4 has 1 Si at 1.62 Å and 3 Pb (1 at 2.31, 1 at 2.56 and 1 at 2.85 Å). O5 has 2 Si at 1.64 and 1.65 Å (149° apart) and 1 Pb at 2.96 Å. O6 has 1 Si at 1.60 Å and 2 Pb at 2.27 and 2.90 Å. O7, O8 and O10 have 1 Si at 1.61 to 1.62 Å and 2 Pb at 2.27 to 2.47 Å. The shortest Si–Si distance is 2.96 Å, Pb–Si 3.40 Å and Pb–Pb 3.46 Å.", "Formation energy: −2.367 eV per atom, from fcc Pb (space group Fm-3m), Si (space group Fd-3m) and O₂ molecules.", "Cohesive energy: 5.55 eV per atom, from free atoms. The elements' own are Pb 2.81, Si 4.67, O 2.81. These all leave out spin–orbit coupling, which usually lowers a free atom's energy more than a bound one's, and so would probably lower the crystal's cohesive energy by up to about 0.29 eV per atom.", "Magnetism: no moments survive from a start with parallel spins.", "Band gap (r²SCAN): 3.50 eV, indirect, from a point near k = (0.16, 0.5, 0.37) to the zone-boundary point k = (0, 0.5, 0). At their nearest, the two edges' k-points lie 0.27 Å⁻¹ apart. The least direct gap is 3.54 eV, at the zone-boundary point k = (0, 0.5, 0). Spin–orbit coupling, which is left out, may narrow this gap. In our tests on 186 insulators with lead, pooled over methods from PBE and r²SCAN to hybrids and G₀W₀, it took 0.3 eV off the gap in the median, and up to 1.4. Here k is in the reciprocal axes of the conventional cell."]}, "run_times": {"this_calculation": ["The learned potential PET-MAD, first guess at the structure, which DFT may not use (60 atoms): 14 s on 4 vCPUs (Intel Xeon).", "VASP, r²SCAN single point, 2 runs (60 atoms): 14 min (9 k-points, spin-polarised, light settings) and 24 min (24 k-points) on 16 vCPUs (AMD EPYC).", "The learned potential PET-OMat, finite-difference Hessian to precondition DFT's relaxation (60 atoms): 24 s on 4 vCPUs (AMD EPYC).", "VASP, r²SCAN relaxation (60 atoms, 9 k-points, 3 steps): 23 min on 16 vCPUs (AMD EPYC).", "VASP, r²SCAN single point with band energies (60 atoms, 12 k-points, bands at 111 k-points): 2.2 h on 16 vCPUs (AMD EPYC).", "Together these used 52 vCPU-hours."]}}